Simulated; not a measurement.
{"formula": "V0.722Cr0.278Si2", "space_group": "P6_222", "property": "random alloy", "of": {"alloy": "V1-xCrxSi2", "x": 0.278}, "method": {"name": "r²SCAN on a special quasirandom cell of 54 atoms, at 0 K and without the entropy of mixing", "program": "The DFT code, and icet 4.0 for the arrangement", "known_error": "We have no test on such alloys, and in our tests on eight alloys of two metals, the mixing energy missed the measured or fitted one by 17 meV per atom on average, and by 48 in Cu–Au."}, "notes": ["In our tests on metals, r²SCAN made strong magnets' moments 14% too large on average, and gave moments to many that have no magnetic order, which can also shift a mixing energy.", "The distances are means over each shared site's 10 nearest atoms.", "r²SCAN puts the magnetic metals Cr, Fe and Co too low in energy beside many of their compounds, so one that has been made can seem unstable, most of all where that element is among its competing phases. In our tests, the formation energies of CoSb, Co₂P, Zr₂Co, HfCo₂, FeGe, FeSi and Cr₃Si lay about 0.1 to 0.2 eV per atom above measured ones, but those of Pt's alloys with Cr or Fe (CrPt₃, FePt, FePt₃ and Fe₃Pt) lay about as far below."], "structure": {"cell": {"a": 4.493, "c": 6.309}, "sites": [[{"V": 0.722, "Cr": 0.278}, "3c", 0.5, 0, 0], ["Si", "6i", 0.1634, 0.3268, 0]], "relaxed_in": "r²SCAN", "starting_structure": "one between the relaxed VSi2 and CrSi2, both begun in the structure of VSi2, which is a calculated one from the Materials Project"}, "values": {"mixing_energy_meV_per_atom": 9.2, "interaction_parameter_eV_per_shared_site": 0.138, "formation_energy_eV_per_atom": -0.395, "net_spin_moment_μB_per_atom": 0.04, "mean_sizes_of_spin_moments_in_atomic_spheres_μB": {"Cr": 0.43, "V": 0.14}, "density_g_per_cm3": 4.85, "volume_Å3_per_atom": 12.25, "volume_above_vegards_law_percent": 0.2, "mean_nearest_neighbour_distances_Å": {"V–Si": 2.55, "Cr–Si": 2.54}}, "ground_state": {"method": "r²SCAN", "program": "dft", "energy_above_hull_meV_per_atom": 15}, "notes_on_the_results": {"notes": ["The cell has no gap in r²SCAN, so HSE06 wasn't run.", "Among measured and predicted phases the hull is of VSi2 (P6_222) and CrSi2 (I4/mmm), and lies 6 meV per atom below the end members in this structure, from which the mixing energy is taken.", "The mixing energy takes the end members on the cell's own k-points, and would be 9.3 meV per atom with them on their usual meshes. In our tests on small cells of metals, the k-points left errors of up to 4 meV per atom in the mixing energy.", "The cell's spins were started in the ferromagnetic order that was found for VSi2. No other start was tried, so a lower state may exist, and a real alloy's spins may be disordered. The mixing energy is taken from each end member's own lowest state, which for CrSi2 has no moments.", "Of its spins, 1 of the 4 on Cr ended against the net moment, and none had turned over.", "The structure is the supercell's average, in VSi2's symmetry, and the atoms lie up to 0.03 Å from its sites. A learned potential took the relaxation's first steps, and DFT finished it.", "The formation energy is relative to antiferromagnetic bcc Cr, bcc V and diamond Si.", "The CrSi₂ on the hull lies 21 meV per atom below a measured form, which is in space group P6_422 (COD 1532201)."]}, "run_times": {"this_property": ["r²SCAN single point, 9 runs: from 8 s (9 atoms, 384 k-points, light settings) to 24 s (9 atoms, 968 k-points, spin-polarised) on 4 vCPUs (AMD EPYC), summing to 2.4 min.", "r²SCAN single point, 3 runs (18 atoms, 192 k-points, spin-polarised, light settings): 12 to 14 s each on 16 vCPUs (AMD EPYC), summing to 40 s.", "r²SCAN relaxation (9 atoms, 384 k-points, 5 steps): 14 s on 4 vCPUs (AMD EPYC).", "r²SCAN relaxation (9 atoms, 968 k-points, 4 steps): 7 s on 16 vCPUs (AMD EPYC).", "r²SCAN single point with band energies (9 atoms, 968 k-points, bands at 182 k-points, spin-polarised): 20 s on 16 vCPUs (Intel Xeon).", "The learned potential PET-OMat, first guess at the structure, which DFT may not use (9 atoms): 9 s on 4 vCPUs (AMD EPYC).", "r²SCAN single point, 3 runs (9 atoms): from 9 s (108 k-points, spin-polarised) to 11 s (600 k-points) on 4 vCPUs (AMD EPYC), summing to 30 s.", "r²SCAN single point, 3 runs: from 25 s (9 atoms, 1,008 k-points) to 7.2 min (54 atoms, 168 k-points, spin-polarised) on 16 vCPUs (AMD EPYC), summing to 8.3 min.", "r²SCAN relaxation (9 atoms, 245 k-points, 5 steps): 10 s on 4 vCPUs (AMD EPYC).", "r²SCAN relaxation (54 atoms, 75 k-points, spin-polarised, 5 steps): 8.3 min on 16 vCPUs (AMD EPYC).", "r²SCAN single point with band energies, 3 runs (9 atoms, 245 k-points): from 7 s (bands at 9 k-points) to 12 s (bands at 111 k-points) on 4 vCPUs (AMD EPYC), summing to 27 s.", "The learned potential PET-OMat, relaxations of the shaken end members, with the choice of their supercell (54 atoms): 22 s on 4 vCPUs (AMD EPYC).", "icet and the learned potential PET-OMat, search for a special quasirandom structure, and its relaxation to start DFT from (54 atoms): 19 s on 4 vCPUs (AMD EPYC).", "Together these used 5.0 vCPU-hours.", "Its runs, timed or not, include those on its pure end members."]}}